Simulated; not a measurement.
{"material": "amorphous SiO₂/largely crystalline HfO₂ with an oxide layer of 75% Pm and 25% Pb", "family": "dipole layers between amorphous silica and largely crystalline hafnia", "design": {"dopant": "Pm", "codopant": "Pb", "share": 25}, "added_cations_1e14_per_cm2": {"Pb": 1.81, "Pm": 5.44}, "method": "Learned potentials made this structure. NEP89 quenched the two films, and PET-MAD relaxed them, and then, with every mass set to 25 u, melted the middle of the stack at 5000 K, held it at 3200 K for 4.5 ps, cooled it to 1400 K in 9 ps and then to 100 K, and relaxed it. r²SCAN in our DFT code at 500 eV (PAW, Γ point, dipole correction) then relaxed it for up to 12 steps, towards 0.12 eV/Å. Atoms tagged 0 stayed where the potentials put them, and those tagged 2 moved as one body. The undoped stacks' and crystalline oxides' values were calculated beforehand in our DFT code, with the same PAW files. A threshold shift is the vacuum step of a blank, which is the same stack with a layer of HfO₂, less this stack's. The learned potential is poor for open 4f shells, so it melted La in place of Pm, and only the DFT relaxation tells the two apart. There Pm is trivalent, with its 4f electrons held in the core, so their levels are left out of the gap.", "check_against_measurements": "This method missed its check: for six elements, differences between mean shifts were 0.32 V off, where 0.25 was allowed and predicting no change gives 0.44. That supports a large change's direction, and not its size. The other quantities are unchecked. No measured shift was compared for Pb. No measured shift was compared for Pm.", "limits": "There is no silicon channel, gate metal or fixed charge, and the layer was put at the interface by hand. The potentials have no explicit long-range electrostatics. PET-MAD's energies favour large dipoles more than r²SCAN's do, so it probably exaggerates differences between layers. The slab's free faces can set its gap. The melt's height is fixed by an assumed volume for each oxide, which the added thickness mostly repeats.", "note": "This is one small glass. Its step scatters from glass to glass by 0.6 to 1.2 V, depending on the layer, so only the mean of many is a prediction. A state's shares are as our DFT code divides it among the atoms, and another division would give other shares.", "caution": "Some of these results are doubtful; see the notes after them.", "zero_of_the_shifts": "The blank only adds HfO₂ to HfO₂, which should shift nothing, yet its vacuum step lies 0.26 ± 0.05 V from that of the stack with no layer, for an unknown cause. So the zero of these shifts is unsure by about that much, and those from the blank were mostly more negative than the measured ones.", "threshold_shift_of_all_cells_V": {"mean": -0.621, "standard_error": 0.069, "cells": 128, "mean_from_the_stack_with_no_layer": -0.356}, "r2SCAN": {"vacuum_step_hafnia_less_silica_eV": -1.753, "slab_gap_eV": 3.443, "highest_filled_state_shares": {"O": 0.96, "Si": 0.03, "Hf": 0.0, "Pm": 0.01, "Pb": 0.0}, "lowest_empty_state_shares": {"O": 0.44, "Si": 0.0, "Hf": 0.55, "Pm": 0.01, "Pb": 0.0}, "threshold_shift_V": 0.582, "largest_force_left_eV_per_angstrom": 0.774, "dopants": {"Pb": {"effective_coordination_number": 3.65, "oxygen_bond_angstrom": 2.396, "share_of_its_oxygens_on_Si": 0.75, "share_of_its_oxygens_on_Hf": 0.25}, "Pm": {"effective_coordination_number": 5.69, "oxygen_bond_angstrom": 2.382, "share_of_its_oxygens_on_Si": 0.5, "share_of_its_oxygens_on_Hf": 0.54}}, "Si_O_Si_bridges": 42, "oxygens_on_one_Si": 13, "O_O_bonds": 0}, "structure_from_the_learned_potentials": {"cell_angstrom": [10.5, 10.5, 29.0], "elements": "O O O O O Si Si O O O O O O O Si O O Si O O O Si Si Si Si O O Si O O O Si O Si O O O O O O O Si O O O Si O Si O O Si Si O O Si O Si O O Si Si O O O Si O Si O O Si O Si Hf Hf Hf Hf Hf O O O O Hf O O Hf O Hf Hf Hf O O O O Hf O Hf O O O O O O O O O O O O O O O Hf Hf O Hf O Hf O O O Hf O Hf O O O O Hf O Hf O Hf Hf Hf O O O O O O O O O Hf O O O O O Pm Pm O O O Pm O Pm Pm O Pb Pm O Pb", "tags": "1110111100111110000111101000101100000110110110000100000100101100011000012121212121222121221112221112222122112112122122121111221111112122122122111111111111111111111", "positions_angstrom": [[4.186, 1.984, 9.89], [2.418, 7.979, 10.439], [2.051, 4.674, 9.939], [6.349, 4.383, 5.634], [6.698, 9.136, 8.875], [3.29, 7.521, 11.748], [3.408, 1.095, 13.952], [8.752, 7.701, 14.57], [3.03, 7.819, 5.987], [0.044, 4.913, 8.365], [10.306, 0.348, 9.729], [7.623, 3.884, 11.919], [7.12, 6.819, 9.599], [2.39, 7.702, 13.089], [2.911, 1.64, 10.95], [4.617, 9.996, 6.155], [5.6, 1.878, 5.641], [1.66, 4.864, 8.421], [2.139, 3.711, 7.389], [3.134, 2.65, 14.334], [1.346, 5.105, 18.592], [7.492, 2.369, 11.304], [2.477, 9.148, 9.311], [7.954, 4.515, 5.899], [7.309, 6.978, 14.705], [3.749, 8.804, 8.336], [10.024, 2.492, 7.32], [2.183, 3.877, 5.768], [6.76, 2.638, 9.802], [4.959, 3.397, 7.714], [3.451, 0.871, 12.321], [8.328, 5.186, 12.622], [3.728, 3.622, 5.338], [8.817, 10.15, 6.035], [9.662, 0.844, 5.303], [1.021, 2.878, 5.173], [1.15, 9.013, 8.333], [3.26, 3.274, 11.672], [4.588, 8.426, 11.972], [2.187, 6.271, 7.826], [8.819, 6.369, 11.558], [2.52, 4.705, 11.484], [5.723, 0.973, 8.113], [9.461, 8.354, 9.744], [2.726, 0.074, 10.046], [6.803, 7.678, 8.186], [1.872, 5.429, 5.359], [10.202, 9.527, 8.817], [5.679, 7.827, 7.017], [1.249, 2.011, 11.008], [5.149, 3.364, 6.086], [10.038, 2.383, 5.692], [9.385, 9.998, 7.536], [8.171, 4.303, 7.514], [5.798, 0.552, 6.531], [3.642, 5.909, 11.594], [9.48, 3.697, 8.262], [8.848, 3.365, 5.152], [9.522, 4.798, 13.627], [4.233, 8.568, 6.822], [8.224, 7.612, 10.59], [9.546, 3.01, 9.709], [7.244, 10.468, 6.152], [8.555, 5.945, 5.382], [9.135, 7.288, 6.101], [1.464, 4.928, 12.67], [5.406, 2.363, 8.906], [8.223, 7.359, 7.46], [0.26, 7.228, 6.279], [1.817, 6.752, 6.315], [8.934, 8.699, 5.3], [10.226, 1.742, 10.497], [0.865, 1.352, 23.411], [7.438, 3.182, 18.385], [3.459, 3.103, 22.326], [10.496, 8.702, 19.358], [8.708, 6.602, 22.303], [6.093, 0.568, 18.605], [2.343, 4.851, 22.031], [3.852, 6.47, 20.161], [7.588, 4.853, 22.018], [5.3, 0.94, 16.589], [4.83, 3.107, 23.8], [7.272, 10.097, 23.836], [6.124, 1.351, 23.422], [3.899, 6.888, 17.034], [3.46, 6.604, 22.324], [7.907, 10.135, 17.974], [8.706, 10.102, 22.302], [2.017, 3.1, 23.848], [9.802, 9.588, 17.653], [3.893, 4.42, 17.938], [6.348, 5.435, 18.586], [6.125, 4.852, 23.42], [10.074, 3.102, 23.778], [0.869, 4.85, 23.413], [8.894, 10.078, 20.094], [4.153, 9.769, 16.887], [8.871, 4.597, 18.069], [4.87, 1.359, 21.841], [4.87, 8.353, 21.84], [7.273, 6.602, 23.834], [2.015, 6.603, 23.84], [1.854, 8.222, 18.683], [7.589, 8.352, 22.016], [10.117, 1.356, 21.822], [8.67, 1.594, 18.189], [6.068, 3.049, 19.816], [10.117, 8.356, 21.823], [8.986, 6.484, 20.08], [2.359, 0.099, 14.664], [6.126, 8.35, 23.418], [4.806, 4.764, 19.774], [7.273, 3.104, 23.836], [0.869, 8.353, 23.411], [10.114, 7.081, 17.89], [3.458, 10.106, 22.323], [4.829, 10.106, 23.795], [1.19, 5.446, 15.693], [2.014, 10.103, 23.844], [1.7, 6.716, 17.255], [1.626, 8.146, 15.839], [4.677, 1.422, 19.748], [7.144, 8.294, 18.401], [10.076, 6.604, 23.778], [4.829, 6.604, 23.8], [4.527, 5.329, 14.838], [8.145, 6.584, 18.114], [3.665, 1.649, 17.951], [5.161, 5.304, 16.629], [3.502, 3.137, 20.174], [2.255, 3.217, 18.265], [8.706, 3.103, 22.303], [10.011, 1.361, 19.757], [2.341, 1.355, 22.028], [10.117, 4.851, 21.825], [8.835, 3.177, 20.21], [2.344, 8.356, 22.03], [4.867, 4.857, 21.84], [3.766, 10.213, 20.191], [10.073, 10.108, 23.777], [7.588, 1.352, 22.025], [6.127, 3.055, 16.83], [10.164, 4.728, 19.679], [7.117, 5.829, 13.544], [4.881, 0.714, 14.591], [7.065, 0.069, 16.239], [0.937, 0.047, 19.38], [1.273, 2.382, 16.776], [4.52, 8.385, 19.056], [3.884, 8.415, 14.835], [6.524, 1.288, 11.989], [7.548, 8.724, 11.574], [9.006, 1.67, 11.59], [5.618, 9.97, 10.596], [0.806, 2.915, 19.648], [0.427, 6.884, 13.964], [1.745, 10.396, 16.986], [7.086, 6.272, 16.204], [7.648, 9.823, 13.692], [0.949, 3.511, 14.593], [6.22, 8.167, 14.531], [5.016, 3.788, 13.317]]}, "structure_after_r2SCAN": {"cell_angstrom": [10.5, 10.5, 29.0], "elements": "O O O O O Si Si O O O O O O O Si O O Si O O O Si Si Si Si O O Si O O O Si O Si O O O O O O O Si O O O Si O Si O O Si Si O O Si O Si O O Si Si O O O Si O Si O O Si O Si Hf Hf Hf Hf Hf O O O O Hf O O Hf O Hf Hf Hf O O O O Hf O Hf O O O O O O O O O O O O O O O Hf Hf O Hf O Hf O O O Hf O Hf O O O O Hf O Hf O Hf Hf Hf O O O O O O O O O Hf O O O O O Pm Pm O O O Pm O Pm Pm O Pb Pm O Pb", "tags": "1110111100111110000111101000101100000110110110000100000100101100011000012121212121222121221112221112222122112112122122121111221111112122122122111111111111111111111", "positions_angstrom": [[4.186, 2.047, 9.853], [2.368, 8.047, 10.41], [2.05, 4.627, 9.92], [6.349, 4.383, 5.634], [6.69, 9.126, 8.884], [3.239, 7.547, 11.686], [3.27, 0.969, 13.768], [8.692, 7.619, 14.349], [3.03, 7.819, 5.987], [0.044, 4.913, 8.365], [10.307, 0.341, 9.73], [7.616, 3.821, 11.85], [7.092, 6.791, 9.573], [2.315, 7.642, 13.016], [2.893, 1.642, 10.824], [4.617, 9.996, 6.155], [5.6, 1.878, 5.641], [1.66, 4.864, 8.421], [2.139, 3.711, 7.389], [3.037, 2.496, 14.252], [1.268, 4.994, 18.297], [7.514, 2.31, 11.227], [2.474, 9.191, 9.271], [7.954, 4.515, 5.899], [7.212, 6.958, 14.461], [3.749, 8.804, 8.336], [10.024, 2.492, 7.32], [2.183, 3.877, 5.768], [6.789, 2.63, 9.75], [4.959, 3.397, 7.714], [3.421, 0.846, 12.158], [8.321, 5.145, 12.508], [3.728, 3.622, 5.338], [8.817, 10.15, 6.035], [9.662, 0.844, 5.303], [1.021, 2.878, 5.173], [1.15, 9.013, 8.333], [3.276, 3.302, 11.66], [4.501, 8.492, 11.969], [2.187, 6.271, 7.826], [8.831, 6.332, 11.468], [2.552, 4.74, 11.442], [5.723, 0.973, 8.113], [9.451, 8.354, 9.737], [2.705, 0.151, 9.907], [6.803, 7.678, 8.186], [1.872, 5.429, 5.359], [10.202, 9.527, 8.817], [5.679, 7.827, 7.017], [1.252, 2.051, 10.956], [5.149, 3.364, 6.086], [10.038, 2.383, 5.692], [9.385, 9.998, 7.536], [8.171, 4.303, 7.514], [5.798, 0.552, 6.531], [3.648, 5.965, 11.454], [9.48, 3.697, 8.262], [8.848, 3.365, 5.152], [9.5, 4.756, 13.529], [4.233, 8.568, 6.822], [8.202, 7.595, 10.544], [9.522, 2.998, 9.703], [7.244, 10.468, 6.152], [8.555, 5.945, 5.382], [9.135, 7.288, 6.101], [1.474, 4.969, 12.595], [5.419, 2.364, 8.888], [8.223, 7.359, 7.46], [0.26, 7.228, 6.279], [1.817, 6.752, 6.315], [8.934, 8.699, 5.3], [10.229, 1.74, 10.476], [0.494, 1.299, 23.017], [7.18, 3.177, 18.06], [3.088, 3.049, 21.932], [10.237, 8.576, 19.11], [8.337, 6.549, 21.909], [5.675, 0.361, 18.388], [1.972, 4.798, 21.636], [3.517, 6.403, 19.734], [7.217, 4.8, 21.624], [5.095, 0.866, 16.318], [4.459, 3.053, 23.405], [6.901, 10.043, 23.442], [5.753, 1.297, 23.028], [3.762, 6.888, 16.705], [3.089, 6.551, 21.929], [7.432, 9.899, 17.89], [8.335, 10.049, 21.908], [1.646, 3.046, 23.453], [9.013, 8.725, 17.474], [3.663, 4.326, 17.499], [6.123, 5.302, 18.226], [5.754, 4.799, 23.025], [9.704, 3.048, 23.384], [0.498, 4.796, 23.019], [8.574, 10.022, 19.77], [3.891, 9.65, 16.634], [8.588, 4.614, 17.684], [4.498, 1.305, 21.446], [4.499, 8.299, 21.445], [6.902, 6.549, 23.44], [1.644, 6.549, 23.446], [1.659, 8.252, 18.333], [7.218, 8.298, 21.621], [9.746, 1.302, 21.427], [8.262, 1.428, 17.856], [5.712, 2.953, 19.399], [9.746, 8.303, 21.429], [8.378, 6.376, 19.808], [2.237, -0.082, 14.407], [5.755, 8.296, 23.024], [4.495, 4.698, 19.37], [6.902, 3.05, 23.442], [0.498, 8.3, 23.016], [10.088, 6.667, 18.188], [3.087, 10.052, 21.928], [4.458, 10.052, 23.4], [1.115, 5.36, 15.507], [1.643, 10.05, 23.449], [1.69, 6.619, 17.043], [1.357, 8.055, 15.642], [4.294, 1.363, 19.392], [6.486, 8.123, 18.265], [9.705, 6.55, 23.383], [4.458, 6.55, 23.405], [4.417, 5.242, 14.506], [7.846, 6.634, 17.872], [3.349, 1.539, 17.562], [4.97, 5.312, 16.308], [3.148, 3.098, 19.776], [1.966, 3.124, 17.83], [8.335, 3.05, 21.909], [9.628, 1.37, 19.347], [1.97, 1.301, 21.634], [9.746, 4.797, 21.431], [8.472, 3.133, 19.809], [1.973, 8.303, 21.635], [4.496, 4.804, 21.446], [3.312, 10.18, 19.823], [9.702, 10.055, 23.382], [7.217, 1.298, 21.63], [5.911, 2.851, 16.483], [9.922, 4.821, 19.227], [7.048, 5.782, 13.336], [4.732, 0.473, 14.356], [6.8, -0.101, 16.064], [0.403, 0.0, 18.62], [0.984, 2.275, 16.349], [4.192, 8.368, 18.794], [3.811, 8.433, 14.605], [6.538, 1.203, 11.871], [7.492, 8.682, 11.532], [9.026, 1.641, 11.584], [5.641, 9.915, 10.618], [0.435, 2.883, 19.16], [0.381, 6.796, 13.868], [1.686, 10.232, 16.686], [6.904, 6.258, 15.934], [7.662, 9.794, 13.695], [0.886, 3.498, 14.354], [6.136, 8.162, 14.321], [5.017, 3.564, 13.212]]}, "notes_on_the_results": {"known_limit": "Where our DFT code holds a lanthanide's 4f shell in the core, it uses pslibrary's PAW files with an added f projector. That projector was set by agreement with VASP, so a repeat in VASP isn't wholly independent. "}, "run_times": ["melt and quench of 2 cells with the learned potential PET-MAD, 64 runs (163 atoms): 2,333 to 4,987 s each on 4 vCPUs (AMD EPYC, Intel Xeon).", "r²SCAN relaxation in our DFT code, 128 runs (163 atoms): 156 to 1,598 s each on 16 vCPUs (AMD EPYC, Intel Xeon).", "HSE06 single point in our DFT code, 4 runs (163 atoms): 1,265 to 1,348 s each on 16 vCPUs (AMD EPYC, Intel Xeon)."]}